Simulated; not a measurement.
{"formula": "La4Bi2AsP", "space_group": "P2/m", "property": "Bader charges", "method": {"name": "r²SCAN+rVV10, with Bader's analysis of the density", "program": "our DFT code", "known_error": "In our tests on over 100 crystals, our DFT code's and VASP's mean charges of an element differed by 0.01 e in the median, and by about 0.3 e at most, in perchlorates, where our DFT code's match a calculation with all the electrons."}, "notes": ["A Bader charge is not an oxidation state: in a salt it's usually smaller, and in an alloy it also counts how the atoms share the space.", "Our own script averages the atoms' charges, and gives any maximum of the density on a bond between two like atoms of a non-metal or metalloid to those atoms.", "Electrons between the atoms, as in an electride, count as an atom's unless the density has a maximum there.", "The values leave out spin–orbit coupling."], "structure": {"cell": {"a": 7.76, "b": 4.477, "c": 7.85, "beta": 109.23}, "sites": [["La", "2m", 0.2456, 0, 0.7292], ["La", "2n", 0.2601, 0.5, 0.2725], ["Bi", "1a", 0, 0, 0], ["Bi", "1e", 0.5, 0.5, 0], ["As", "1f", 0, 0.5, 0.5], ["P", "1g", 0.5, 0, 0.5]], "relaxed_in": "r²SCAN+rVV10", "starting_structure": "a calculated one from the Alexandria database"}, "values": {"mean_charges_e": {"La": 1.62, "Bi": -1.49, "As": -1.71, "P": -1.77}, "mean_basin_volumes_Å3": {"La": 23.9, "Bi": 44.8, "As": 36.9, "P": 35.3}}, "ground_state": {"method": "r²SCAN+rVV10", "program": "our DFT code", "energy_above_hull_meV_per_atom": 33, "magnetic_order": "none"}, "notes_on_the_results": {"notes": ["The remaining notes are on the crystal's structure and ground state.", "Spin–orbit coupling takes the ground state's density of states at the Fermi level from 0.09 to 0.15 per eV per atom."]}, "run_times": {"this_property": ["Our DFT code, r²SCAN+rVV10 single point with Bader charges (8 atoms, 336 k-points): 20 s on 16 vCPUs (AMD EPYC)."]}}